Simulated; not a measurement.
{"material": "amorphous Al₀.₇La₀.₃O₁.₅ on InGaAs₂", "family": "amorphous insulators on silicon, germanium and other cubic channels", "design": {"channel": "InGaAs2", "host": "Al", "guest": "La", "share": 0.3, "nitrogen": 0}, "what": "one periodic stack of amorphous Al₀.₇La₀.₃O₁.₅ and InGaAs₂(001), with two interfaces", "formula": "Al42Ga24In24La18As40O102", "method": "A stack is periodic, with two abrupt interfaces on InGaAs₂(001), and has no native oxide, interlayer, hydrogen or fixed charge. Both of the channel's faces end in Ga and In. The insulator has just enough extra anions to take the electrons of the faces' cut bonds. The channel is an unstrained, ordered cell of eight atoms, and not a random alloy. The insulator was melted and quenched between the faces by the learned potential PET-MAD, with every mass set to 25 u, under restraints that keep the channel whole, its back bonds free of anions, the anions apart and the film unpolarised. Then r²SCAN relaxed it for up to about eight steps at one k-point, with the channel's inner planes held, and lined up the two sides by the potentials at their atoms. The insulator's edges are medians over 6 cells of the glass alone, which PET-MAD quenched and r²SCAN relaxed. They are from PBE0 with 1/ε∞ of exact exchange, in one snapshot of PET-MAD's zero-point and 300 K vibrations. The channel's edges are HSE06's at r²SCAN's lattice, with the valence edge raised as spin–orbit coupling raises r²SCAN's. The code is our DFT code, but for the channel's lattice and spin–orbit shift and the glass's ε∞, which are VASP's.", "check_against_measurements": {"summary": "This method failed its check, against internal photoemission from one group on 12 channels and photoemission from seven groups on silicon. Between channels, a change in the insulator's conduction edge over the channel's valence edge was 0.68 eV off (root mean square), where 0.5 was allowed and predicting no change gives 0.70. A change of insulator was 0.69 eV off for electrons, against 0.64, and 0.87 for holes, against 0.92. Without silica, both were about twice as far off as predicting no change. Against internal photoemission, the conduction edges of insulators other than silica lay 0.5 eV too low on silicon, on average, and 0.5 eV too high on germanium. Barriers for holes were 0.7 eV too high on average, and Al₂O₃'s and HfO₂'s on silicon 0.9 to 2.3 eV too high. Nine of the alloy channels weren't compared, SiGe among them. The channel's gap, which the barrier for electrons subtracts, is unchecked, as are the density, the permittivity and the bonds.", "properties": {}}, "caveats": ["The potential feels no long-range field, and it sets where the ions near the interface end up, and so the interface's dipole. Melting eight pairs again in r²SCAN moved their mean barriers by up to 0.7 eV, and the standard errors leave that out.", "A stack has a gap if r²SCAN gives it over 0.3 eV at its one k-point. The others are averaged in, and the mean is unsound if they are the majority.", "By our own rule, a cell is partly crystallised if its cations' strongest Bragg peak is over half a perfect crystal's. Glassy ones have 0.15 to 0.4 of it, and some lie between.", "The hybrid's gaps of these glasses can miss those of real films by about 2 eV either way. Silica's is 9.9 eV against a measured 8.9 (Afanas'ev and Stesmans, 2000)."], "against_photoemission": "This very pair wasn't compared. In the check's Al₂O₃ on InGaAs₂, the insulator's conduction edge over the channel's valence edge is 0.27 eV below one group's measured value, and the barrier for holes is 1.33 eV above what follows from that group's gap of the insulator. This design may miss by another amount.", "this_stack": {"electron_barrier_ev": 3.415, "hole_barrier_ev": 2.549, "r2scan_gap_at_one_k_point_ev": 1.114}, "mean_of_all_stacks": {"electron_barrier_ev": 3.164, "hole_barrier_ev": 2.801, "percent_with_a_gap": 100.0}, "partly_crystallised": false, "strongest_bragg_peak_of_the_cations": 0.166, "mean_atom_of_the_channel_faces": {"bonds_to_insulator_anions": 2.188, "bonds_to_insulator_cations": 0.25, "bonds_along_the_face": 0.0, "share_with_under_four_bonds": 0.062}, "largest_force_left_ev_angstrom": 0.083, "quench_ps": 13.8, "structure_from_learned_potential": {"lattice_angstrom": [[11.782, 0.0, 0.0], [0.0, 11.782, 0.0], [0.0, 0.0, 32.863]], "sites_fractional": [["Ga", 0.0152, 0.9903, 0.4243], ["In", 0.2958, 0.2801, 0.4499], ["Ga", 0.0243, 0.5357, 0.4456], ["In", 0.3127, 0.6747, 0.4699], ["Ga", 0.4753, 0.9839, 0.4401], ["In", 0.6935, 0.2057, 0.451], ["Ga", 0.5299, 0.5332, 0.4416], ["In", 0.7738, 0.779, 0.4444], ["As", 0.1234, 0.3794, 0.4092], ["As", 0.375, 0.1277, 0.3987], ["As", 0.1469, 0.8501, 0.4034], ["As", 0.3944, 0.6332, 0.3987], ["As", 0.6154, 0.3696, 0.4049], ["As", 0.8816, 0.1395, 0.4034], ["As", 0.6201, 0.8832, 0.4014], ["As", 0.894, 0.637, 0.401], ["Ga", 0.0025, 0.2553, 0.3588], ["In", 0.243, 0.9941, 0.3563], ["Ga", 0.011, 0.7591, 0.3571], ["In", 0.2524, 0.5024, 0.3586], ["Ga", 0.4996, 0.2515, 0.3571], ["In", 0.7563, 0.0082, 0.3572], ["Ga", 0.508, 0.7597, 0.3566], ["In", 0.7547, 0.5016, 0.3599], ["As", 0.1151, 0.125, 0.3137], ["As", 0.385, 0.375, 0.3137], ["As", 0.1151, 0.625, 0.3137], ["As", 0.385, 0.875, 0.3137], ["As", 0.6151, 0.125, 0.3137], ["As", 0.885, 0.375, 0.3137], ["As", 0.6151, 0.625, 0.3137], ["As", 0.885, 0.875, 0.3137], ["Ga", 0.0, 0.0, 0.2689], ["In", 0.25, 0.25, 0.2689], ["Ga", 0.0, 0.5, 0.2689], ["In", 0.25, 0.75, 0.2689], ["Ga", 0.5, 0.0, 0.2689], ["In", 0.75, 0.25, 0.2689], ["Ga", 0.5, 0.5, 0.2689], ["In", 0.75, 0.75, 0.2689], ["As", 0.1151, 0.375, 0.2241], ["As", 0.385, 0.125, 0.2241], ["As", 0.1151, 0.875, 0.2241], ["As", 0.385, 0.625, 0.2241], ["As", 0.6151, 0.375, 0.2241], ["As", 0.885, 0.125, 0.2241], ["As", 0.6151, 0.875, 0.2241], ["As", 0.885, 0.625, 0.2241], ["Ga", 0.0, 0.25, 0.1793], ["In", 0.25, 0.0, 0.1793], ["Ga", 0.0, 0.75, 0.1793], ["In", 0.25, 0.5, 0.1793], ["Ga", 0.5, 0.25, 0.1793], ["In", 0.75, 0.0, 0.1793], ["Ga", 0.5, 0.75, 0.1793], ["In", 0.75, 0.5, 0.1793], ["As", 0.1151, 0.125, 0.1344], ["As", 0.385, 0.375, 0.1344], ["As", 0.1151, 0.625, 0.1344], ["As", 0.385, 0.875, 0.1344], ["As", 0.6151, 0.125, 0.1344], ["As", 0.885, 0.375, 0.1344], ["As", 0.6151, 0.625, 0.1344], ["As", 0.885, 0.875, 0.1344], ["Ga", 0.9975, 0.0029, 0.0942], ["In", 0.2538, 0.251, 0.086], ["Ga", 0.9978, 0.5032, 0.089], ["In", 0.2518, 0.7502, 0.0897], ["Ga", 0.4887, 0.0051, 0.0899], ["In", 0.7504, 0.2504, 0.089], ["Ga", 0.5021, 0.4925, 0.0901], ["In", 0.7489, 0.7532, 0.0895], ["As", 0.1101, 0.3855, 0.0403], ["As", 0.4006, 0.1342, 0.0402], ["As", 0.109, 0.8835, 0.0507], ["As", 0.3858, 0.6137, 0.0464], ["As", 0.6257, 0.3822, 0.0409], ["As", 0.8867, 0.1166, 0.0481], ["As", 0.5948, 0.8644, 0.0473], ["As", 0.8954, 0.64, 0.0428], ["Ga", 0.0033, 0.2371, 0.0022], ["In", 0.2215, 0.0333, 0.0113], ["Ga", 0.024, 0.7617, 0.9988], ["In", 0.2292, 0.5376, 0.9981], ["Ga", 0.5879, 0.2469, 0.9848], ["In", 0.7435, 0.9814, 0.0107], ["Ga", 0.5025, 0.7222, 0.9993], ["In", 0.7393, 0.5408, 0.0006], ["O", 0.2923, 0.4677, 0.6895], ["O", 0.9752, 0.802, 0.9482], ["La", 0.7506, 0.1139, 0.6436], ["Al", 0.9072, 0.8148, 0.6285], ["Al", 0.5479, 0.9894, 0.5863], ["La", 0.3059, 0.0232, 0.7631], ["O", 0.3203, 0.8397, 0.7408], ["O", 0.0831, 0.113, 0.6432], ["O", 0.5404, 0.1073, 0.4699], ["O", 0.7203, 0.5259, 0.5345], ["Al", 0.636, 0.4945, 0.5763], ["Al", 0.0701, 0.7601, 0.6942], ["O", 0.7976, 0.783, 0.593], ["Al", 0.4543, 0.1504, 0.5132], ["O", 0.5562, 0.1193, 0.5505], ["O", 0.1937, 0.6452, 0.778], ["La", 0.0895, 0.1153, 0.9108], ["O", 0.8863, 0.9492, 0.6511], ["O", 0.507, 0.1232, 0.8708], ["La", 0.6673, 0.7713, 0.9093], ["Al", 0.3347, 0.9122, 0.5169], ["O", 0.1478, 0.5971, 0.478], ["O", 0.0016, 0.683, 0.7337], ["Al", 0.4172, 0.1172, 0.6548], ["Al", 0.5691, 0.3156, 0.7023], ["Al", 0.2141, 0.8994, 0.8679], ["O", 0.9039, 0.0577, 0.9378], ["O", 0.5801, 0.702, 0.5517], ["Al", 0.2861, 0.7568, 0.784], ["O", 0.8145, 0.5131, 0.9444], ["O", 0.6982, 0.9772, 0.575], ["O", 0.1315, 0.1564, 0.5577], ["Al", 0.045, 0.1956, 0.8087], ["O", 0.0495, 0.4528, 0.561], ["Al", 0.8139, 0.2299, 0.8557], ["O", 0.9543, 0.7097, 0.6619], ["Al", 0.2572, 0.7996, 0.9543], ["O", 0.3707, 0.0268, 0.696], ["O", 0.5837, 0.4314, 0.6669], ["O", 0.0266, 0.5174, 0.8074], ["O", 0.5863, 0.5425, 0.8314], ["O", 0.555, 0.9067, 0.8925], ["O", 0.3613, 0.7065, 0.6042], ["Al", 0.7156, 0.1208, 0.5438], ["Al", 0.1741, 0.4265, 0.5877], ["O", 0.6357, 0.6331, 0.4619], ["O", 0.2154, 0.5481, 0.6161], ["O", 0.8415, 0.8572, 0.8828], ["O", 0.7963, 0.1926, 0.5819], ["La", 0.0543, 0.2824, 0.688], ["Al", 0.3048, 0.6233, 0.8941], ["Al", 0.0686, 0.5623, 0.5242], ["O", 0.7771, 0.9969, 0.7868], ["O", 0.2243, 0.529, 0.8631], ["O", 0.5466, 0.3407, 0.8753], ["La", 0.6516, 0.482, 0.9011], ["Al", 0.6548, 0.7399, 0.5994], ["O", 0.2345, 0.9463, 0.9556], ["O", 0.5433, 0.0632, 0.6325], ["Al", 0.7925, 0.8854, 0.5465], ["O", 0.1939, 0.3021, 0.9098], ["O", 0.0471, 0.8656, 0.6098], ["O", 0.2659, 0.5312, 0.9367], ["O", 0.4395, 0.9188, 0.5546], ["O", 0.7545, 0.7791, 0.509], ["O", 0.8018, 0.0212, 0.5139], ["Al", 0.9187, 0.4344, 0.7881], ["La", 0.2213, 0.4341, 0.7922], ["O", 0.1954, 0.6906, 0.6803], ["Al", 0.7992, 0.1726, 0.9426], ["O", 0.4053, 0.7934, 0.9638], ["O", 0.4482, 0.6456, 0.8847], ["O", 0.6472, 0.1867, 0.6996], ["O", 0.2435, 0.7665, 0.9001], ["La", 0.9472, 0.9424, 0.8187], ["O", 0.6922, 0.6413, 0.76], ["O", 0.7576, 0.8827, 0.9593], ["La", 0.8585, 0.363, 0.5482], ["O", 0.4889, 0.9706, 0.7813], ["O", 0.9502, 0.88, 0.5375], ["Al", 0.5019, 0.6647, 0.8362], ["Al", 0.9362, 0.5794, 0.6969], ["O", 0.4981, 0.4535, 0.5682], ["Al", 0.9033, 0.4066, 0.9242], ["O", 0.0274, 0.4831, 0.9133], ["Al", 0.5906, 0.2193, 0.9023], ["O", 0.7441, 0.4196, 0.6047], ["O", 0.6376, 0.6017, 0.6186], ["O", 0.3201, 0.072, 0.5083], ["O", 0.4898, 0.1933, 0.9447], ["Al", 0.0802, 0.8337, 0.5588], ["O", 0.7157, 0.2238, 0.8152], ["O", 0.0454, 0.4916, 0.6756], ["O", 0.7321, 0.1529, 0.8933], ["O", 0.9895, 0.7461, 0.8188], ["O", 0.2181, 0.2766, 0.7296], ["La", 0.5694, 0.3662, 0.8005], ["O", 0.8882, 0.1955, 0.6894], ["O", 0.7819, 0.4843, 0.7995], ["Al", 0.1691, 0.0649, 0.5207], ["La", 0.7894, 0.1747, 0.7501], ["O", 0.6754, 0.3099, 0.9413], ["O", 0.272, 0.4895, 0.5484], ["O", 0.0663, 0.0676, 0.7831], ["O", 0.3125, 0.0978, 0.6173], ["La", 0.3279, 0.8503, 0.669], ["O", 0.2468, 0.8656, 0.8175], ["O", 0.188, 0.9162, 0.5349], ["O", 0.9064, 0.9032, 0.4522], ["Al", 0.3402, 0.3313, 0.7071], ["O", 0.9564, 0.2917, 0.7812], ["Al", 0.1693, 0.4465, 0.9051], ["O", 0.175, 0.3118, 0.62], ["La", 0.43, 0.0034, 0.9288], ["O", 0.7783, 0.628, 0.8657], ["Al", 0.7529, 0.5103, 0.7411], ["O", 0.9047, 0.4791, 0.7372], ["O", 0.169, 0.706, 0.9831], ["O", 0.8326, 0.3628, 0.8795], ["O", 0.4168, 0.6915, 0.7947], ["O", 0.3363, 0.7318, 0.5304], ["O", 0.4288, 0.2585, 0.6723], ["O", 0.3782, 0.3667, 0.8176], ["O", 0.9481, 0.1595, 0.8502], ["O", 0.7349, 0.2435, 0.509], ["O", 0.5482, 0.8359, 0.6106], ["O", 0.6801, 0.3797, 0.737], ["Al", 0.1845, 0.1647, 0.6074], ["La", 0.5442, 0.7907, 0.751], ["Al", 0.7124, 0.6197, 0.8153], ["Al", 0.8822, 0.9116, 0.9308], ["O", 0.2825, 0.0323, 0.8803], ["Al", 0.2599, 0.6381, 0.5718], ["O", 0.6208, 0.7565, 0.8268], ["O", 0.3949, 0.2927, 0.5059], ["O", 0.1168, 0.6853, 0.5547], ["Al", 0.454, 0.7739, 0.5689], ["Al", 0.0476, 0.6516, 0.7842], ["O", 0.1153, 0.148, 0.9812], ["La", 0.44, 0.5627, 0.6528], ["Al", 0.9336, 0.9783, 0.497], ["La", 0.6193, 0.0005, 0.8319], ["O", 0.3871, 0.8794, 0.4683], ["O", 0.4229, 0.5185, 0.484], ["La", 0.342, 0.2461, 0.8677], ["O", 0.914, 0.2778, 0.9547], ["O", 0.6123, 0.6411, 0.9697], ["O", 0.0588, 0.0516, 0.4829], ["La", 0.9625, 0.6757, 0.8829], ["O", 0.0726, 0.9373, 0.877], ["O", 0.9508, 0.5155, 0.4947], ["O", 0.7864, 0.5589, 0.6859], ["O", 0.4717, 0.719, 0.6897], ["Al", 0.7078, 0.4926, 0.6494], ["Al", 0.673, 0.6526, 0.5125], ["O", 0.4591, 0.3546, 0.7387], ["Al", 0.4038, 0.4351, 0.5281], ["O", 0.6984, 0.1298, 0.9806], ["Al", 0.0358, 0.9776, 0.6511], ["Al", 0.1799, 0.5474, 0.6683], ["O", 0.171, 0.2584, 0.8247], ["O", 0.1071, 0.9021, 0.6894]]}, "structure_after_r2scan": {"lattice_angstrom": [[11.782, 0.0, 0.0], [0.0, 11.782, 0.0], [0.0, 0.0, 32.863]], "sites_fractional": [["Ga", 0.0108, 0.9851, 0.4251], ["In", 0.2926, 0.2713, 0.45], ["Ga", 0.021, 0.529, 0.4459], ["In", 0.3093, 0.6641, 0.4709], ["Ga", 0.4713, 0.9777, 0.4404], ["In", 0.689, 0.1964, 0.4516], ["Ga", 0.5262, 0.5256, 0.4417], ["In", 0.7699, 0.7717, 0.4452], ["As", 0.1209, 0.3718, 0.4095], ["As", 0.3745, 0.1236, 0.3983], ["As", 0.1435, 0.8462, 0.4044], ["As", 0.3924, 0.6294, 0.399], ["As", 0.6143, 0.3634, 0.4053], ["As", 0.8794, 0.1365, 0.4044], ["As", 0.6179, 0.8774, 0.4019], ["As", 0.893, 0.6335, 0.4012], ["Ga", 0.9992, 0.2514, 0.3587], ["In", 0.2396, 0.9902, 0.3569], ["Ga", 0.0088, 0.7574, 0.3573], ["In", 0.2494, 0.4985, 0.3594], ["Ga", 0.4981, 0.2496, 0.3571], ["In", 0.7537, 0.005, 0.3579], ["Ga", 0.505, 0.7568, 0.3568], ["In", 0.7522, 0.4985, 0.3607], ["As", 0.1151, 0.125, 0.3137], ["As", 0.385, 0.375, 0.3137], ["As", 0.1151, 0.625, 0.3137], ["As", 0.385, 0.875, 0.3137], ["As", 0.6151, 0.125, 0.3137], ["As", 0.885, 0.375, 0.3137], ["As", 0.6151, 0.625, 0.3137], ["As", 0.885, 0.875, 0.3137], ["Ga", 0.0, 0.0, 0.2689], ["In", 0.25, 0.25, 0.2689], ["Ga", 0.0, 0.5, 0.2689], ["In", 0.25, 0.75, 0.2689], ["Ga", 0.5, 0.0, 0.2689], ["In", 0.75, 0.25, 0.2689], ["Ga", 0.5, 0.5, 0.2689], ["In", 0.75, 0.75, 0.2689], ["As", 0.1151, 0.375, 0.2241], ["As", 0.385, 0.125, 0.2241], ["As", 0.1151, 0.875, 0.2241], ["As", 0.385, 0.625, 0.2241], ["As", 0.6151, 0.375, 0.2241], ["As", 0.885, 0.125, 0.2241], ["As", 0.6151, 0.875, 0.2241], ["As", 0.885, 0.625, 0.2241], ["Ga", 0.0, 0.25, 0.1793], ["In", 0.25, 0.0, 0.1793], ["Ga", 0.0, 0.75, 0.1793], ["In", 0.25, 0.5, 0.1793], ["Ga", 0.5, 0.25, 0.1793], ["In", 0.75, 0.0, 0.1793], ["Ga", 0.5, 0.75, 0.1793], ["In", 0.75, 0.5, 0.1793], ["As", 0.1151, 0.125, 0.1344], ["As", 0.385, 0.375, 0.1344], ["As", 0.1151, 0.625, 0.1344], ["As", 0.385, 0.875, 0.1344], ["As", 0.6151, 0.125, 0.1344], ["As", 0.885, 0.375, 0.1344], ["As", 0.6151, 0.625, 0.1344], ["As", 0.885, 0.875, 0.1344], ["Ga", 0.9982, 0.0024, 0.094], ["In", 0.2539, 0.2509, 0.0861], ["Ga", 0.9983, 0.5023, 0.0889], ["In", 0.2525, 0.7493, 0.0898], ["Ga", 0.4902, 0.0046, 0.0894], ["In", 0.7499, 0.2508, 0.0888], ["Ga", 0.5038, 0.4911, 0.09], ["In", 0.7492, 0.7525, 0.0894], ["As", 0.1088, 0.3823, 0.0409], ["As", 0.4012, 0.1353, 0.0406], ["As", 0.1099, 0.8821, 0.051], ["As", 0.3855, 0.6117, 0.0474], ["As", 0.6226, 0.3791, 0.0406], ["As", 0.8845, 0.114, 0.0485], ["As", 0.593, 0.8611, 0.0476], ["As", 0.8961, 0.6387, 0.0431], ["Ga", 0.0016, 0.2328, 0.0028], ["In", 0.2229, 0.0321, 0.0113], ["Ga", 0.0249, 0.7596, 0.999], ["In", 0.2292, 0.5343, 0.9993], ["Ga", 0.5833, 0.2373, 0.986], ["In", 0.7458, 0.9748, 0.0109], ["Ga", 0.5021, 0.718, 0.9996], ["In", 0.7393, 0.5381, 0.0013], ["O", 0.2857, 0.4585, 0.6907], ["O", 0.9764, 0.797, 0.9483], ["La", 0.7456, 0.1039, 0.6441], ["Al", 0.9028, 0.8045, 0.6286], ["Al", 0.5425, 0.9811, 0.5868], ["La", 0.2964, 0.0172, 0.7636], ["O", 0.3131, 0.832, 0.7421], ["O", 0.0807, 0.1021, 0.6425], ["O", 0.5373, 0.0991, 0.4706], ["O", 0.7134, 0.5184, 0.535], ["Al", 0.6297, 0.4869, 0.5771], ["Al", 0.0645, 0.7501, 0.6943], ["O", 0.7919, 0.7742, 0.5933], ["Al", 0.4499, 0.1412, 0.5137], ["O", 0.5514, 0.1108, 0.5511], ["O", 0.1893, 0.637, 0.7789], ["La", 0.0847, 0.1116, 0.9112], ["O", 0.8813, 0.9388, 0.6513], ["O", 0.5036, 0.1185, 0.8707], ["La", 0.6673, 0.7652, 0.9094], ["Al", 0.3309, 0.9018, 0.5167], ["O", 0.1447, 0.5877, 0.4783], ["O", 0.997, 0.6733, 0.7341], ["Al", 0.412, 0.1089, 0.655], ["Al", 0.5633, 0.3074, 0.7028], ["Al", 0.2084, 0.8938, 0.869], ["O", 0.8998, 0.0535, 0.9395], ["O", 0.5739, 0.6932, 0.5523], ["Al", 0.2801, 0.7497, 0.7854], ["O", 0.8121, 0.5072, 0.9455], ["O", 0.6931, 0.9693, 0.5756], ["O", 0.1299, 0.1468, 0.5571], ["Al", 0.0436, 0.1901, 0.8096], ["O", 0.0459, 0.4424, 0.5609], ["Al", 0.8113, 0.2225, 0.8566], ["O", 0.9486, 0.6995, 0.6621], ["Al", 0.2568, 0.7952, 0.9554], ["O", 0.3626, 0.0205, 0.6963], ["O", 0.5776, 0.4237, 0.6677], ["O", 0.0222, 0.5093, 0.8082], ["O", 0.5823, 0.5359, 0.8327], ["O", 0.556, 0.9017, 0.893], ["O", 0.3551, 0.6988, 0.6048], ["Al", 0.7107, 0.1124, 0.5445], ["Al", 0.171, 0.4163, 0.5875], ["O", 0.6313, 0.6259, 0.4621], ["O", 0.2114, 0.5374, 0.6164], ["O", 0.8394, 0.8521, 0.8833], ["O", 0.7918, 0.1849, 0.5823], ["La", 0.0527, 0.2706, 0.6871], ["Al", 0.3026, 0.619, 0.895], ["Al", 0.0647, 0.5528, 0.5245], ["O", 0.7806, 0.9949, 0.7878], ["O", 0.2215, 0.524, 0.8645], ["O", 0.5437, 0.3353, 0.877], ["La", 0.6466, 0.4761, 0.903], ["Al", 0.6486, 0.7317, 0.5999], ["O", 0.2343, 0.9415, 0.957], ["O", 0.5383, 0.0533, 0.6335], ["Al", 0.7874, 0.8772, 0.5471], ["O", 0.1916, 0.2984, 0.9124], ["O", 0.0429, 0.856, 0.6099], ["O", 0.2646, 0.5278, 0.9379], ["O", 0.4346, 0.9108, 0.5548], ["O", 0.7484, 0.7715, 0.5096], ["O", 0.7965, 0.0129, 0.5144], ["Al", 0.9143, 0.4261, 0.7889], ["La", 0.2182, 0.4277, 0.7931], ["O", 0.1897, 0.6808, 0.6803], ["Al", 0.7941, 0.17, 0.9439], ["O", 0.4047, 0.7898, 0.9648], ["O", 0.447, 0.6397, 0.8865], ["O", 0.6426, 0.179, 0.7], ["O", 0.2426, 0.7629, 0.9012], ["La", 0.9488, 0.9356, 0.8188], ["O", 0.6871, 0.6333, 0.761], ["O", 0.76, 0.8733, 0.9606], ["La", 0.8511, 0.3568, 0.5486], ["O", 0.4863, 0.9641, 0.7824], ["O", 0.9451, 0.8713, 0.5379], ["Al", 0.4984, 0.6588, 0.8376], ["Al", 0.9306, 0.5697, 0.6974], ["O", 0.4931, 0.4439, 0.5684], ["Al", 0.9016, 0.4014, 0.9251], ["O", 0.0253, 0.4794, 0.9153], ["Al", 0.5878, 0.2122, 0.9029], ["O", 0.7386, 0.4131, 0.6055], ["O", 0.6314, 0.5939, 0.6194], ["O", 0.3163, 0.0623, 0.5074], ["O", 0.4874, 0.1843, 0.9453], ["Al", 0.0756, 0.8245, 0.5588], ["O", 0.7114, 0.217, 0.8167], ["O", 0.0395, 0.4815, 0.6758], ["O", 0.729, 0.1462, 0.8943], ["O", 0.9864, 0.7381, 0.8191], ["O", 0.2134, 0.2655, 0.7303], ["La", 0.5664, 0.3591, 0.8015], ["O", 0.8859, 0.1836, 0.6895], ["O", 0.7769, 0.4756, 0.8004], ["Al", 0.1657, 0.055, 0.52], ["La", 0.7849, 0.1704, 0.7505], ["O", 0.6733, 0.3005, 0.9429], ["O", 0.2678, 0.4812, 0.5482], ["O", 0.0734, 0.061, 0.7855], ["O", 0.3094, 0.0878, 0.617], ["La", 0.3211, 0.8425, 0.6703], ["O", 0.2384, 0.8584, 0.8187], ["O", 0.1837, 0.9066, 0.5345], ["O", 0.9012, 0.897, 0.4522], ["Al", 0.335, 0.3214, 0.7077], ["O", 0.9531, 0.2834, 0.7819], ["Al", 0.1668, 0.4425, 0.9066], ["O", 0.1731, 0.3013, 0.6196], ["La", 0.4269, 0.9961, 0.9275], ["O", 0.7747, 0.6209, 0.8666], ["Al", 0.7479, 0.5025, 0.742], ["O", 0.8993, 0.4713, 0.7382], ["O", 0.1698, 0.7021, 0.9849], ["O", 0.8313, 0.3546, 0.8809], ["O", 0.4109, 0.6862, 0.7969], ["O", 0.332, 0.7238, 0.5307], ["O", 0.4239, 0.2497, 0.6727], ["O", 0.3753, 0.3609, 0.8188], ["O", 0.9458, 0.1524, 0.8508], ["O", 0.7301, 0.2343, 0.5094], ["O", 0.5425, 0.8281, 0.6108], ["O", 0.6745, 0.3718, 0.7376], ["Al", 0.1817, 0.1544, 0.6068], ["La", 0.5386, 0.784, 0.752], ["Al", 0.7086, 0.6119, 0.8162], ["Al", 0.8821, 0.9066, 0.931], ["O", 0.2758, 0.0273, 0.881], ["Al", 0.2553, 0.6287, 0.5724], ["O", 0.6178, 0.749, 0.8276], ["O", 0.3902, 0.2835, 0.5061], ["O", 0.1123, 0.6759, 0.5549], ["Al", 0.4482, 0.7664, 0.5696], ["Al", 0.0431, 0.6427, 0.7845], ["O", 0.1136, 0.1439, 0.9822], ["La", 0.4333, 0.5553, 0.6544], ["Al", 0.9282, 0.9697, 0.4976], ["La", 0.6193, 0.9959, 0.8319], ["O", 0.3852, 0.8707, 0.4682], ["O", 0.4189, 0.5088, 0.4838], ["La", 0.3383, 0.2418, 0.8691], ["O", 0.9116, 0.2735, 0.9559], ["O", 0.611, 0.6356, 0.9706], ["O", 0.0537, 0.0424, 0.4828], ["La", 0.9595, 0.6694, 0.8834], ["O", 0.0672, 0.9304, 0.8791], ["O", 0.9469, 0.5084, 0.4948], ["O", 0.7806, 0.5504, 0.6869], ["O", 0.4652, 0.7124, 0.6908], ["Al", 0.7014, 0.4855, 0.6503], ["Al", 0.6665, 0.6451, 0.5129], ["O", 0.4533, 0.3446, 0.7395], ["Al", 0.3996, 0.426, 0.5282], ["O", 0.6962, 0.1234, 0.9826], ["Al", 0.0306, 0.9679, 0.6511], ["Al", 0.1737, 0.5376, 0.6684], ["O", 0.1659, 0.2558, 0.8273], ["O", 0.1002, 0.8925, 0.6898]]}, "definitions": "The barrier for holes is the channel's valence edge less the insulator's, and that for electrons is the insulator's conduction edge less the channel's. By our own rule, the glass's valence edge passes over one filled level for every 20 anions, which in oxides usually puts it 0.2 to 0.7 eV under the highest, and with nitrogen can put it further. Its conduction edge passes over up to as many empty levels that are spread over fewer than ten atoms.", "run_times": ["r²SCAN and HSE06 on the channel's crystal in our DFT code (8 atoms): 279 s on 16 vCPUs (AMD EPYC).", "melt, quench and vibrations of the glass with PET-MAD, 6 runs (110 atoms): 1,191 to 2,491 s each on 4 vCPUs (AMD EPYC, Intel Xeon).", "r²SCAN relaxation of the glass in our DFT code, 6 runs (110 atoms): 117 to 290 s each on 16 vCPUs (AMD EPYC).", "levels of the glass in our DFT code, once with HSE06 and twice with dielectric-dependent PBE0, 6 runs (110 atoms): 220 to 383 s each on 16 vCPUs (AMD EPYC, Intel Xeon).", "melt and quench of the insulator on the channel with PET-MAD, 10 runs (250 atoms): 653 to 1,737 s each on 16 vCPUs (AMD EPYC, Intel Xeon).", "r²SCAN relaxation of the stack in our DFT code, 10 runs (250 atoms): 226 to 835 s each on 16 vCPUs (AMD EPYC, Intel Xeon)."]}